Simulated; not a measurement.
{"formula": "FeIn2S4", "space_group": "I-42m", "property": "lattice thermal conductivity", "of": {"temperature_K": 300}, "method": {"name": "the phonons' Boltzmann equation with three-phonon, four-phonon and isotope scattering but none by spins, and wave-like tunnelling between branches, on forces from r²SCAN+rVV10", "program": "The DFT code, phono3py 4.13 and FourPhonon 1.3, with our own scripts for the force constants", "known_error": "In our test of r²SCAN near 300 K on 44 crystals that are bonded in three dimensions, it lay typically 13% above single crystals' measured values and 50% above polycrystals', and one in ten was off by a factor of 2. None of those was a metal or a magnet, or held hydrogen."}, "notes": ["The crystal is taken as perfectly ordered, and any mixing of its elements on one kind of site, as in a solid solution, would usually lower the conductivity, and greatly if their masses differ widely.", "The conductivity is a mean over directions, for the perfect lattice as it is at 0 K, whether or not that survives to this temperature.", "The force constants were fitted to the forces in 72 randomly displaced supercells, with Born charges found by perturbation theory with PBEsol+U, on the crystal as relaxed in that, with a U of 3.5 eV on Fe.", "The strongest bonds set the cubic forces' share, which says little of a loosely held atom.", "The carriers' medians are weighted by the heat that each mode carries, and that of the free path needn't be the product of the other two. These medians follow whichever modes still carry the heat, so more scattering can raise them.", "Branches are counted from the lowest at each wavevector.", "The phonons' mesh has 1,694 wavevectors, and a listed mode's share of the heat is that of all its equivalent wavevectors together. The modes nearest Γ also stand for the longer waves that the mesh misses, so their shares, and those of the lowest frequencies, depend on the mesh.", "Tunnelling between branches is in the conductivity, and is left out of the shares of the heat and of the medians.", "The grains' walls are taken to scatter every phonon. The values by axis within one grain include tunnelling.", "The heat capacity and the diffusivity too are the vibrations' alone.", "Wavevectors q are in the reciprocal axes of the conventional cell.", "The remaining notes are on the crystal's structure and ground state.", "Without a U, the gap in r²SCAN+rVV10 of a compound with moments on an open d shell can be several times too narrow.", "r²SCAN+rVV10 can choose the wrong magnetic order, or give one to a crystal that really has none."], "caution": "The crystal's structure or ground state is in some doubt; see the notes after the results.", "structure": {"cell": {"a": 5.554, "c": 10.929}, "sites": [["Fe", "2a", 0, 0, 0], ["In", "4d", 0, 0.5, 0.25], ["S", "8i", 0.2505, 0.2505, 0.112]], "relaxed_in": "r²SCAN+rVV10", "starting_structure": "a calculated one from the Alexandria database"}, "values": {"conductivity_W_per_m_K": 7.9, "conductivity_by_axis_W_per_m_K": {"a": 8.1, "b": 8.1, "c": 7.5}, "isotopically_pure_conductivity_W_per_m_K": 7.9, "conductivity_in_100_nm_grains_W_per_m_K": 4.0, "conductivity_by_axis_within_one_100_nm_grain_W_per_m_K": {"a": 4.2, "b": 4.2, "c": 3.8}, "frequency_below_which_heat_is_carried_in_100_nm_grains_cm-1": {"50%": 51, "90%": 86}, "percent_of_heat_by_the_lowest_three_branches_in_100_nm_grains": 75, "lattice_thermal_diffusivity_mm2_per_s": 5.1, "isochoric_heat_capacity_MJ_per_m3_K": 1.56, "heat_carriers": {"median_free_path_nm": 91, "median_speed_km_per_s": 2.2, "median_lifetime_ps": 37, "percent_of_heat_capacity_that_carries_half_the_heat": 1.2}, "frequency_below_which_heat_is_carried_cm-1": {"50%": 40, "90%": 75}, "percent_of_heat_by_frequency_cm-1": {"0 to 20": 17, "20 to 30": 16, "30 to 40": 17, "40 to 50": 16, "50 to 60": 14, "60 to 70": 8, "70 to 80": 6, "80 to 90": 3, "over 90": 4}, "percent_of_heat_by_branch": {"1": 26, "2": 33, "3": 27, "4": 8, "5": 2, "6": 2, "7 to 21": 4}, "modes_that_carry_the_most_heat": [{"branch": 3, "at": "q = (1/11, 0, 1/7)", "equivalent_wavevectors": 8, "frequency_cm-1": 27, "speed_km_per_s": 3.8, "lifetime_ps": 86, "percent_of_heat": 3.0}, {"branch": 3, "at": "q = (1/11, 0, 0)", "equivalent_wavevectors": 4, "frequency_cm-1": 19, "speed_km_per_s": 3.5, "lifetime_ps": 150, "percent_of_heat": 2.7}, {"branch": 1, "at": "q = (1/11, 0, 0)", "equivalent_wavevectors": 4, "frequency_cm-1": 13, "speed_km_per_s": 2.5, "lifetime_ps": 260, "percent_of_heat": 2.4}, {"branch": 2, "at": "q = (1/11, 0, 0)", "equivalent_wavevectors": 4, "frequency_cm-1": 15, "speed_km_per_s": 2.6, "lifetime_ps": 190, "percent_of_heat": 2.0}, {"branch": 2, "at": "q = (1/11, 0, 1/7)", "equivalent_wavevectors": 8, "frequency_cm-1": 20, "speed_km_per_s": 2.8, "lifetime_ps": 97, "percent_of_heat": 1.8}, {"branch": 3, "at": "q = (1/11, 1/11, 1/7)", "equivalent_wavevectors": 8, "frequency_cm-1": 39, "speed_km_per_s": 4.1, "lifetime_ps": 51, "percent_of_heat": 1.8}, {"branch": 1, "at": "q = (1/11, 0, 1/7)", "equivalent_wavevectors": 8, "frequency_cm-1": 12, "speed_km_per_s": 1.8, "lifetime_ps": 230, "percent_of_heat": 1.8}, {"branch": 3, "at": "q = (0, 0, 1/7)", "equivalent_wavevectors": 2, "frequency_cm-1": 15, "speed_km_per_s": 3.5, "lifetime_ps": 260, "percent_of_heat": 1.7}], "heat_capacity_weighted_anharmonic_linewidth_percent_of_frequency": 1.2, "cubic_forces_at_classical_thermal_displacements_percent_of_harmonic": 19, "four_phonon_percent_of_heat_carrying_phonons_scattering": 11, "tunnelling_percent_of_conductivity": 1}, "measured": ["Measured on In2FeS4 (Fd-3m): thermal conductivity 3.6 W/(m K) (polycrystal, 98% dense, 300 K, PPMS thermal transport option and laser flash)."], "ground_state": {"method": "r²SCAN+rVV10", "program": "dft", "energy_above_hull_meV_per_atom": 36, "magnetic_order": "antiferromagnetic"}, "notes_on_the_results": {"notes": ["The forces are those of the antiferromagnetic state that was calculated, at 0 K. Its spins then have less symmetry than the crystal, so the fit averages the force constants over their domains, and misses the harmonic forces by 0.9%. Heat that the spins carry is left out, and so is their scattering of phonons. That scattering would lower the lattice's part, above all where the spins are disordered. In our test at 300 K, MnF₂, MnO and MnTe, and NiO and Fe₂O₃ with a U, came out at 0.7 to 1.4 times their measured conductivities, but Cr₂O₃ at 3.4 times.", "The conductivity would be 13% higher without four-phonon scattering, and 2% lower in the relaxation-time approximation.", "Our own correction for the longest sound waves, which phono3py's mesh samples poorly, gives 10% of the conductivity.", "By the fitted force constants, the lowest optical mode at Γ is 75 cm⁻¹, moving the atoms mostly along c, with 87% of its kinetic energy on In and 13% on S; and the lowest mode of the waves that double the cell, at q = (1/2, 1/2, 0), is 41 cm⁻¹, with 54% of its kinetic energy on In, 25% on S and 21% on Fe. A mode can be low because its atoms are heavy, so these shares needn't show which atom is held most loosely.", "A separate calculation of its harmonic spectrum, by frozen waves, found no imaginary mode at its own wavevectors.", "The remaining notes are on the crystal's structure and ground state.", "Another structure of this formula, one from the Materials Project in space group Fd-3m, lies 28 meV per atom below the crystal."]}, "run_times": {"this_property": ["Drawing of randomly displaced supercells: 1 s on 4 vCPUs (AMD EPYC).", "r²SCAN+rVV10 single point, 76 runs (spin-polarised): from 22 s (42 atoms, 3×3×3 k-mesh) to 11 min (70 atoms, 40 k-points) on 16 vCPUs, summing to 2.5 h.", "PBEsol+U single point, 4 runs (14 atoms, spin-polarised): from 11 s (25 k-points, light settings) to 28 s (30 k-points) on 4 vCPUs (Intel Xeon), summing to 83 s.", "PBEsol+U single point (14 atoms, 120 k-points, spin-polarised): 17 s on 16 vCPUs (Intel Xeon).", "PBEsol+U search for the lowest filling of the orbitals, 2 runs (14 atoms, 15 k-points, spin-polarised, light settings): 18 to 26 s each on 4 vCPUs (Intel Xeon).", "PBEsol+U relaxation (14 atoms, 30 k-points, spin-polarised, 5 steps): 7 s on 16 vCPUs (AMD EPYC).", "PBEsol+U single point with band energies, 2 runs (14 atoms, 120 k-points, spin-polarised): 22 s (bands at 78 k-points) and 22 s (bands at 21 k-points) on 16 vCPUs (Intel Xeon).", "PBEsol+U DFPT permittivity and Born charges with their ground state (14 atoms, 81 k-points, further k-points of its own for the field's response, spin-polarised): 3.7 min on 16 vCPUs (Intel Xeon).", "phono3py and FourPhonon, phonon Boltzmann transport with three-phonon scattering and randomly sampled four-phonon processes, after a fit of force constants to given forces (7 atoms, 1,694 three-phonon q-points): 4.2 min on 16 vCPUs (Intel Xeon).", "Together these used 43 vCPU-hours."]}}